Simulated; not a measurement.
{"formula": "Pd3Pb", "space_group": "Pm-3m", "property": "the formation energy and the cohesive energy", "method": {"name": "the RPA on formation and cohesion, starting from the crystal as relaxed in r²SCAN", "program": "VASP 6.6.1", "as_run": ["VASP calculated the energy by the RPA, with exact exchange, on r²SCAN's orbitals, for the structure that r²SCAN relaxed, and moved no atom."], "by_quantity": ["formation energy, cohesive energy: RPA"], "in_general": "Exact exchange plus correlation in the random-phase approximation (RPA), on r²SCAN's orbitals, for the relaxed crystal, its elements and most free atoms, without vibrations. It takes metals and magnets. In our tests it missed 41 measured formation enthalpies by 0.05 eV per atom on average, and r²SCAN by 0.07. Twelve light insulators' cohesive energies were 0.1 to 0.4 eV per atom below the measurements in Goldzak et al. (2022). VASP gives the exchange and correlation energies. In a second check, our DFT code repeats them for the crystal and most elements, but no free atom. Our own scripts combine and extrapolate runs with several cutoffs, k-meshes, boxes and frozen cores.", "caveats": ["The error is judged from the changes with the k-mesh and from tests against a second program. The cohesive energy's error also has an allowance for the free atoms, which is largest, and partly a guess, for an open d shell. Both errors leave out the RPA's own error.", "The RPA's orbitals, r²SCAN's and not PBEsol's, were chosen here partly because they matched measured energies and volumes slightly better, in tests that may have included this crystal."]}, "notes": ["VASP calculated the energy by the RPA, with exact exchange, on r²SCAN's orbitals, for the structure that r²SCAN relaxed, and moved no atom.", "The error is judged from the changes with the k-mesh and from tests against a second program. The cohesive energy's error also has an allowance for the free atoms, which is largest, and partly a guess, for an open d shell. Both errors leave out the RPA's own error. Between two forms of one formula the elements cancel, which usually leaves an error of 0.01 to 0.025 eV per atom. The calculations went as far as 125 k-points for Pd₃Pb."], "values": {"formation_energy_by_the_RPA_in_eV_per_atom": -0.36, "cohesive_energy_by_the_RPA_in_eV_per_atom": 3.79}, "structure": {"cell": {"a": 4.071}, "sites": [["Pd", "3c", 0, 0.5, 0.5], ["Pb", "1a", 0, 0, 0]], "relaxed_in": "r²SCAN", "starting_structure": "a measured one from the Crystallography Open Database"}, "notes_on_the_results": {"notes": ["Formation energy by the RPA: −0.36 ± 0.03 eV per atom, from fcc Pd (space group Fm-3m) and fcc Pb (space group Fm-3m), whose energies were found beforehand. Solid Pd and Pb are as r²SCAN+rVV10 relaxed them.", "r²SCAN itself gives a formation energy of −0.317 eV per atom. From the RPA's forms of the elements, without the false moments that it gives metallic Pd, it would give about −0.32.", "Cohesive energy by the RPA: 3.79 ± 0.09 eV per atom, from free atoms, without zero-point motion. For comparison, it gives 3.57 for fcc Pd and 3.00 for fcc Pb, in eV per atom.", "r²SCAN itself gives a cohesive energy of 4.10 eV per atom. On the same structure as the RPA, exact exchange alone gives 0.3 eV per atom. All of these leave out spin–orbit coupling, which lowers a free atom of Pb, whose shell is open. That alone would make a measured cohesive energy lower, by up to about 0.36 eV per atom."], "on_the_method": {"uncertainty_of_the_calculation": {"formation energy": "0.03 eV per atom", "cohesive energy": "0.09 eV per atom"}}}, "run_times": {"this_calculation": ["Choice of k-meshes: 1 s on 4 vCPUs (AMD EPYC).", "VASP, r²SCAN ground state (4 atoms, 18×18×18 k-mesh): 1.9 min on 16 vCPUs (AMD EPYC).", "VASP, RPA@r²SCAN total energy with its ground state (4 atoms, 3×3×3 k-mesh, 460 eV cutoff, all bands, 307 eV response cutoff): 7.3 min on 32 vCPUs (Intel Xeon).", "VASP, EXX@r²SCAN energy with its ground state, 2 runs (4 atoms, 3×3×3 k-mesh): 20 s each on 16 vCPUs (AMD EPYC).", "VASP, RPA@r²SCAN total energy at reduced cutoffs with its ground state, 2 runs (4 atoms, 380 eV cutoff, bands to 212 eV, 145 eV response cutoff): 1.7 min (3×3×3 k-mesh) and 6.9 min (4×4×4 k-mesh) on 16 vCPUs (AMD EPYC).", "VASP, RPA@r²SCAN total energy at reduced cutoffs with its ground state (4 atoms, 5×5×5 k-mesh, 380 eV cutoff, bands to 212 eV, 145 eV response cutoff): 7.2 min on 32 vCPUs (Intel Xeon).", "Together these used 11 vCPU-hours."]}}